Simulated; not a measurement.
{"series": "Core levels after adsorption of AlMe2Cl on Ru(0001)", "what_changes": "how the surface is ended", "about": "These values are gathered from the members' own records, and the series may have further members that aren't given here. A pair of members is compared in the methods that have both. The methods disagree on it if two put it in opposite orders, each by more than any stated margin, and it's otherwise too close to tell if one is within that margin. Signs are counted likewise. A percentage is null where the mean size is within the margin. Agreement between methods doesn't show that they're right.", "quantities": [{"quantity": "Al 2p3/2 binding energy from the Fermi level, in eV", "methods_and_checks": ["Plane-wave PAW DFT in VASP 6.6.1, as the difference of total energies with and without a core hole, corrected on a surface for the hole's periodic images. Each functional takes the same structure, which r²SCAN+rVV10 in our DFT code relaxed, mostly from a learned potential's proposal. Each element's binding energies are tied to one measured line, so the functionals' agreement on their size shows little, and it's their changes between members that test them. The runs have a frozen core, and on our test molecules r²SCAN's 2p shifts of Al, Si, P and S were on average 6 to 7% larger than all-electron PySCF's, by up to 0.6 eV, and some metals' were off by as large a share or more. A small shift whose initial- and final-state parts nearly cancel can be off by a larger one. A member with unlike atoms of an element gives the sort that its note names. Unless the quantity names an element, that atom can be of another element from one member to the next, as the one that binds comes first. Outside metals each face has its own zero, its vacuum level, so a change of binding energy between faces includes that of their potentials, and spectra wouldn't show it as it stands. Members can differ in their site and coverage, and their own records have the known errors."], "members": [{"member": "bare Ru(0001)", "note": "2p3/2 of Al in AlMe2Cl, bonded to 2 C and Cl, and to 3 Ru of the surface; its sort is unchecked against measurements", "r²SCAN": 72.9, "RPBE": 72.88, "PBEsol": 72.81}, {"member": "Ru(0001), with a quarter layer of O in hcp hollows (2×2)", "note": "2p3/2 of Al in AlMe2Cl, bonded to 2 C and Cl, and to O of the surface; its sort is unchecked against measurements", "r²SCAN": 72.87, "RPBE": 72.92, "PBEsol": 72.76}], "agreement": {"margin": 0.1, "all methods": {"on_each_member's_sign": {"agree": 2, "disagree": 0}, "on_each_pair's_order": {"agree": 0, "disagree": 0, "too_close_to_tell": 1}}, "RPBE against r²SCAN": {"on_each_member's_sign": {"agree": 2, "disagree": 0}, "on_each_pair's_order": {"agree": 0, "disagree": 0, "too_close_to_tell": 1}, "mean_difference": 0.015, "mean_absolute_difference_as_percent_of_the_mean_size": 0.0, "mean_absolute_difference_in_changes_between_members_as_percent_of_their_mean_size": null}, "PBEsol against r²SCAN": {"on_each_member's_sign": {"agree": 2, "disagree": 0}, "on_each_pair's_order": {"agree": 0, "disagree": 0, "too_close_to_tell": 1}, "mean_difference": -0.1, "mean_absolute_difference_as_percent_of_the_mean_size": 0.1, "mean_absolute_difference_in_changes_between_members_as_percent_of_their_mean_size": null}}}, {"quantity": "shift from free AlMe2Cl's Al bonded to 2 C and Cl, in eV", "methods_and_checks": ["Plane-wave PAW DFT in VASP 6.6.1, as the difference of total energies with and without a core hole, corrected on a surface for the hole's periodic images. Each functional takes the same structure, which r²SCAN+rVV10 in our DFT code relaxed, mostly from a learned potential's proposal. Each element's binding energies are tied to one measured line, so the functionals' agreement on their size shows little, and it's their changes between members that test them. The runs have a frozen core, and on our test molecules r²SCAN's 2p shifts of Al, Si, P and S were on average 6 to 7% larger than all-electron PySCF's, by up to 0.6 eV, and some metals' were off by as large a share or more. A small shift whose initial- and final-state parts nearly cancel can be off by a larger one. A member with unlike atoms of an element gives the sort that its note names. Unless the quantity names an element, that atom can be of another element from one member to the next, as the one that binds comes first. Outside metals each face has its own zero, its vacuum level, so a change of binding energy between faces includes that of their potentials, and spectra wouldn't show it as it stands. Members can differ in their site and coverage, and their own records have the known errors."], "members": [{"member": "bare Ru(0001)", "note": "2p3/2 of Al in AlMe2Cl, bonded to 2 C and Cl, and to 3 Ru of the surface; counted from free AlMe2Cl's Al bonded to 2 C and Cl; its sort is unchecked against measurements", "r²SCAN": -2.51, "RPBE": -2.59, "PBEsol": -2.39}, {"member": "Ru(0001), with a quarter layer of O in hcp hollows (2×2)", "note": "2p3/2 of Al in AlMe2Cl, bonded to 2 C and Cl, and to O of the surface; counted from free AlMe2Cl's Al bonded to 2 C and Cl; its sort is unchecked against measurements", "r²SCAN": -2.37, "RPBE": -2.4, "PBEsol": -2.3}], "agreement": {"margin": 0.1, "all methods": {"on_each_member's_sign": {"agree": 2, "disagree": 0}, "on_each_pair's_order": {"agree": 0, "disagree": 0, "too_close_to_tell": 1}}, "RPBE against r²SCAN": {"on_each_member's_sign": {"agree": 2, "disagree": 0}, "on_each_pair's_order": {"agree": 1, "disagree": 0}, "mean_difference": -0.055, "mean_absolute_difference_as_percent_of_the_mean_size": 2.3, "mean_absolute_difference_in_changes_between_members_as_percent_of_their_mean_size": 35.7}, "PBEsol against r²SCAN": {"on_each_member's_sign": {"agree": 2, "disagree": 0}, "on_each_pair's_order": {"agree": 0, "disagree": 0, "too_close_to_tell": 1}, "mean_difference": 0.095, "mean_absolute_difference_as_percent_of_the_mean_size": 3.9, "mean_absolute_difference_in_changes_between_members_as_percent_of_their_mean_size": 35.7}}}, {"quantity": "Cl 2p3/2 binding energy from the Fermi level, in eV", "methods_and_checks": ["Plane-wave PAW DFT in VASP 6.6.1, as the difference of total energies with and without a core hole, corrected on a surface for the hole's periodic images. Each functional takes the same structure, which r²SCAN+rVV10 in our DFT code relaxed, mostly from a learned potential's proposal. Each element's binding energies are tied to one measured line, so the functionals' agreement on their size shows little, and it's their changes between members that test them. The runs have a frozen core, and on our test molecules r²SCAN's 2p shifts of Al, Si, P and S were on average 6 to 7% larger than all-electron PySCF's, by up to 0.6 eV, and some metals' were off by as large a share or more. A small shift whose initial- and final-state parts nearly cancel can be off by a larger one. A member with unlike atoms of an element gives the sort that its note names. Unless the quantity names an element, that atom can be of another element from one member to the next, as the one that binds comes first. Outside metals each face has its own zero, its vacuum level, so a change of binding energy between faces includes that of their potentials, and spectra wouldn't show it as it stands. Members can differ in their site and coverage, and their own records have the known errors."], "members": [{"member": "bare Ru(0001)", "note": "2p3/2 of Cl in AlMe2Cl, bonded to Al, and to Ru of the surface; its sort is unchecked against measurements", "r²SCAN": 198.98, "RPBE": 198.97, "PBEsol": 198.96}, {"member": "Ru(0001), with a quarter layer of O in hcp hollows (2×2)", "note": "2p3/2 of Cl in AlMe2Cl, bonded to Al, and to Ru of the surface; its sort is unchecked against measurements", "r²SCAN": 198.41, "RPBE": 198.47, "PBEsol": 198.45}], "agreement": {"margin": 0.1, "all methods": {"on_each_member's_sign": {"agree": 2, "disagree": 0}, "on_each_pair's_order": {"agree": 1, "disagree": 0}}, "RPBE against r²SCAN": {"on_each_member's_sign": {"agree": 2, "disagree": 0}, "on_each_pair's_order": {"agree": 1, "disagree": 0}, "mean_difference": 0.025, "mean_absolute_difference_as_percent_of_the_mean_size": 0.0, "mean_absolute_difference_in_changes_between_members_as_percent_of_their_mean_size": 12.3}, "PBEsol against r²SCAN": {"on_each_member's_sign": {"agree": 2, "disagree": 0}, "on_each_pair's_order": {"agree": 1, "disagree": 0}, "mean_difference": 0.01, "mean_absolute_difference_as_percent_of_the_mean_size": 0.0, "mean_absolute_difference_in_changes_between_members_as_percent_of_their_mean_size": 10.5}}}, {"quantity": "shift from free AlMe2Cl's Cl bonded to Al, in eV", "methods_and_checks": ["Plane-wave PAW DFT in VASP 6.6.1, as the difference of total energies with and without a core hole, corrected on a surface for the hole's periodic images. Each functional takes the same structure, which r²SCAN+rVV10 in our DFT code relaxed, mostly from a learned potential's proposal. Each element's binding energies are tied to one measured line, so the functionals' agreement on their size shows little, and it's their changes between members that test them. The runs have a frozen core, and on our test molecules r²SCAN's 2p shifts of Al, Si, P and S were on average 6 to 7% larger than all-electron PySCF's, by up to 0.6 eV, and some metals' were off by as large a share or more. A small shift whose initial- and final-state parts nearly cancel can be off by a larger one. A member with unlike atoms of an element gives the sort that its note names. Unless the quantity names an element, that atom can be of another element from one member to the next, as the one that binds comes first. Outside metals each face has its own zero, its vacuum level, so a change of binding energy between faces includes that of their potentials, and spectra wouldn't show it as it stands. Members can differ in their site and coverage, and their own records have the known errors."], "members": [{"member": "bare Ru(0001)", "note": "2p3/2 of Cl in AlMe2Cl, bonded to Al, and to Ru of the surface; counted from free AlMe2Cl's Cl bonded to Al; its sort is unchecked against measurements", "r²SCAN": -1.32, "RPBE": -1.45, "PBEsol": -1.23}, {"member": "Ru(0001), with a quarter layer of O in hcp hollows (2×2)", "note": "2p3/2 of Cl in AlMe2Cl, bonded to Al, and to Ru of the surface; counted from free AlMe2Cl's Cl bonded to Al; its sort is unchecked against measurements", "r²SCAN": -1.73, "RPBE": -1.8, "PBEsol": -1.62}], "agreement": {"margin": 0.1, "all methods": {"on_each_member's_sign": {"agree": 2, "disagree": 0}, "on_each_pair's_order": {"agree": 1, "disagree": 0}}, "RPBE against r²SCAN": {"on_each_member's_sign": {"agree": 2, "disagree": 0}, "on_each_pair's_order": {"agree": 1, "disagree": 0}, "mean_difference": -0.1, "mean_absolute_difference_as_percent_of_the_mean_size": 6.6, "mean_absolute_difference_in_changes_between_members_as_percent_of_their_mean_size": 14.6}, "PBEsol against r²SCAN": {"on_each_member's_sign": {"agree": 2, "disagree": 0}, "on_each_pair's_order": {"agree": 1, "disagree": 0}, "mean_difference": 0.1, "mean_absolute_difference_as_percent_of_the_mean_size": 6.6, "mean_absolute_difference_in_changes_between_members_as_percent_of_their_mean_size": 4.9}}}, {"quantity": "C 1s binding energy from the Fermi level, in eV", "methods_and_checks": ["Plane-wave PAW DFT in VASP 6.6.1, as the difference of total energies with and without a core hole, corrected on a surface for the hole's periodic images. Each functional takes the same structure, which r²SCAN+rVV10 in our DFT code relaxed, mostly from a learned potential's proposal. Each element's binding energies are tied to one measured line, so the functionals' agreement on their size shows little, and it's their changes between members that test them. The runs have a frozen core, and on our test molecules r²SCAN's 2p shifts of Al, Si, P and S were on average 6 to 7% larger than all-electron PySCF's, by up to 0.6 eV, and some metals' were off by as large a share or more. A small shift whose initial- and final-state parts nearly cancel can be off by a larger one. A member with unlike atoms of an element gives the sort that its note names. Unless the quantity names an element, that atom can be of another element from one member to the next, as the one that binds comes first. Outside metals each face has its own zero, its vacuum level, so a change of binding energy between faces includes that of their potentials, and spectra wouldn't show it as it stands. Members can differ in their site and coverage, and their own records have the known errors."], "members": [{"member": "bare Ru(0001)", "note": "1s of C in AlMe2Cl, bonded to 3 H and Al, and to Ru of the surface; its sort is unchecked against measurements", "r²SCAN": 283.4, "RPBE": 283.44, "PBEsol": 283.46}, {"member": "Ru(0001), with a quarter layer of O in hcp hollows (2×2)", "note": "1s of C in AlMe2Cl, bonded to 3 H and Al; its sort is unchecked against measurements", "r²SCAN": 282.78, "RPBE": 282.92, "PBEsol": 282.83}], "agreement": {"margin": 0.1, "all methods": {"on_each_member's_sign": {"agree": 2, "disagree": 0}, "on_each_pair's_order": {"agree": 1, "disagree": 0}}, "RPBE against r²SCAN": {"on_each_member's_sign": {"agree": 2, "disagree": 0}, "on_each_pair's_order": {"agree": 1, "disagree": 0}, "mean_difference": 0.09, "mean_absolute_difference_as_percent_of_the_mean_size": 0.0, "mean_absolute_difference_in_changes_between_members_as_percent_of_their_mean_size": 16.1}, "PBEsol against r²SCAN": {"on_each_member's_sign": {"agree": 2, "disagree": 0}, "on_each_pair's_order": {"agree": 1, "disagree": 0}, "mean_difference": 0.055, "mean_absolute_difference_as_percent_of_the_mean_size": 0.0, "mean_absolute_difference_in_changes_between_members_as_percent_of_their_mean_size": 1.6}}}, {"quantity": "shift from free AlMe2Cl's C bonded to 3 H and Al, in eV", "methods_and_checks": ["Plane-wave PAW DFT in VASP 6.6.1, as the difference of total energies with and without a core hole, corrected on a surface for the hole's periodic images. Each functional takes the same structure, which r²SCAN+rVV10 in our DFT code relaxed, mostly from a learned potential's proposal. Each element's binding energies are tied to one measured line, so the functionals' agreement on their size shows little, and it's their changes between members that test them. The runs have a frozen core, and on our test molecules r²SCAN's 2p shifts of Al, Si, P and S were on average 6 to 7% larger than all-electron PySCF's, by up to 0.6 eV, and some metals' were off by as large a share or more. A small shift whose initial- and final-state parts nearly cancel can be off by a larger one. A member with unlike atoms of an element gives the sort that its note names. Unless the quantity names an element, that atom can be of another element from one member to the next, as the one that binds comes first. Outside metals each face has its own zero, its vacuum level, so a change of binding energy between faces includes that of their potentials, and spectra wouldn't show it as it stands. Members can differ in their site and coverage, and their own records have the known errors."], "members": [{"member": "bare Ru(0001)", "note": "1s of C in AlMe2Cl, bonded to 3 H and Al, and to Ru of the surface; counted from free AlMe2Cl's C bonded to 3 H and Al; its sort is unchecked against measurements", "r²SCAN": -1.46, "RPBE": -1.57, "PBEsol": -1.36}, {"member": "Ru(0001), with a quarter layer of O in hcp hollows (2×2)", "note": "1s of C in AlMe2Cl, bonded to 3 H and Al; counted from free AlMe2Cl's C bonded to 3 H and Al; its sort is unchecked against measurements", "r²SCAN": -1.91, "RPBE": -1.94, "PBEsol": -1.86}], "agreement": {"margin": 0.1, "all methods": {"on_each_member's_sign": {"agree": 2, "disagree": 0}, "on_each_pair's_order": {"agree": 1, "disagree": 0}}, "RPBE against r²SCAN": {"on_each_member's_sign": {"agree": 2, "disagree": 0}, "on_each_pair's_order": {"agree": 1, "disagree": 0}, "mean_difference": -0.07, "mean_absolute_difference_as_percent_of_the_mean_size": 4.2, "mean_absolute_difference_in_changes_between_members_as_percent_of_their_mean_size": 17.8}, "PBEsol against r²SCAN": {"on_each_member's_sign": {"agree": 2, "disagree": 0}, "on_each_pair's_order": {"agree": 1, "disagree": 0}, "mean_difference": 0.075, "mean_absolute_difference_as_percent_of_the_mean_size": 4.5, "mean_absolute_difference_in_changes_between_members_as_percent_of_their_mean_size": 11.1}}}, {"quantity": "shift from the substrate's own line, of a surface atom that the species has changed, in eV", "methods_and_checks": ["Plane-wave PAW DFT in VASP 6.6.1, as the difference of total energies with and without a core hole, corrected on a surface for the hole's periodic images. Each functional takes the same structure, which r²SCAN+rVV10 in our DFT code relaxed, mostly from a learned potential's proposal. Each element's binding energies are tied to one measured line, so the functionals' agreement on their size shows little, and it's their changes between members that test them. The runs have a frozen core, and on our test molecules r²SCAN's 2p shifts of Al, Si, P and S were on average 6 to 7% larger than all-electron PySCF's, by up to 0.6 eV, and some metals' were off by as large a share or more. A small shift whose initial- and final-state parts nearly cancel can be off by a larger one. A member with unlike atoms of an element gives the sort that its note names. Unless the quantity names an element, that atom can be of another element from one member to the next, as the one that binds comes first. Outside metals each face has its own zero, its vacuum level, so a change of binding energy between faces includes that of their potentials, and spectra wouldn't show it as it stands. Members can differ in their site and coverage, and their own records have the known errors."], "members": [{"member": "bare Ru(0001)", "note": "3d5/2 of surface Ru bonded to 9 Ru, and to Al and C of the species; its sort is unchecked against measurements", "r²SCAN": -0.3, "RPBE": -0.29, "PBEsol": -0.27}, {"member": "Ru(0001), with a quarter layer of O in hcp hollows (2×2)", "note": "3d5/2 of surface Ru bonded to 9 Ru, and to Cl of the species; its sort is unchecked against measurements", "r²SCAN": -0.32, "RPBE": -0.29, "PBEsol": -0.26}], "agreement": {"margin": 0.1, "all methods": {"on_each_member's_sign": {"agree": 2, "disagree": 0}, "on_each_pair's_order": {"agree": 0, "disagree": 0, "too_close_to_tell": 1}}, "RPBE against r²SCAN": {"on_each_member's_sign": {"agree": 2, "disagree": 0}, "on_each_pair's_order": {"agree": 0, "disagree": 0, "too_close_to_tell": 1}, "mean_difference": 0.02, "mean_absolute_difference_as_percent_of_the_mean_size": 6.5, "mean_absolute_difference_in_changes_between_members_as_percent_of_their_mean_size": null}, "PBEsol against r²SCAN": {"on_each_member's_sign": {"agree": 2, "disagree": 0}, "on_each_pair's_order": {"agree": 0, "disagree": 0, "too_close_to_tell": 1}, "mean_difference": 0.045, "mean_absolute_difference_as_percent_of_the_mean_size": 14.5, "mean_absolute_difference_in_changes_between_members_as_percent_of_their_mean_size": null}}}]}